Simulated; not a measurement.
{"formula": "MgTe2", "space_group": "Pa-3", "property": "point defect", "of": {"defect": "Br on Te's site"}, "method": {"name": "r²SCAN+rVV10 supercell at one k-point, searched from several starting structures in PBEsol, corrected for its size, and set against HSE06's band edges", "program": "VASP 6.6.1, with our DFT code for the band edges and the permittivity, and pydefect 0.10.1 for the correction", "known_error": "Twenty donors' levels were 0.15 eV from measured ones on average, but the seven deeper than 0.1 eV were 0.4 off and the worst 1.4; formation energies were 0.5 eV off for Schottky and Frenkel pairs, nearly all in halides, and a like calculation of neutral oxygen vacancies was 0.8 eV off."}, "notes": ["Charges from +1 to −1 were calculated, in a supercell of 48 atoms whose images lie 12.2 Å apart. There, at one mean-value k-point, away from Γ, VASP relaxed nine defect structures with PBEsol, and then, with r²SCAN+rVV10, the best at each charge that the defect held. A relaxation stops, often at its first step in the second functional, once it is predicted to gain under 4 meV more in the first or 8 meV in the second, and that gain is counted. One that runs out of steps may have up to 50 meV left. The size correction (after Kumagai and Oba) uses a static permittivity of 12.5.", "Br₂ is taken as no richer than at 1000 K and 1 bar, and all else is at 0 K.", "The remaining notes are on the crystal's structure and ground state.", "The gap in r²SCAN+rVV10 is typically 20 to 30% too narrow, by our tests."], "caution": "Some of these results are doubtful; see the notes after them.", "structure": {"cell": {"a": 7.044}, "sites": [["Mg", "4a", 0, 0, 0], ["Te", "8c", 0.3868, 0.3868, 0.3868]], "relaxed_in": "r²SCAN+rVV10", "starting_structure": "a measured one from the Crystallography Open Database"}, "values": {"host_band_gap_eV": 1.82, "stable_charges": [1, 0, -1], "transition_levels": [{"charges": "+1/0", "above_valence_band_eV": 0.17, "below_conduction_band_eV": 1.65}, {"charges": "0/-1", "above_valence_band_eV": 0.94, "below_conduction_band_eV": 0.88}], "formation_energy_with_fermi_level_at_valence_band_top_eV": {"+1": 0.99, "0": 1.16, "-1": 2.1}, "formation_energy_with_fermi_level_in_mid_gap_eV": 1.16, "growth_for_these_energies": {"favours_the_defect": "most", "chemical_potentials_from_elements_at_0_K_eV": {"Br": -1.49, "Te": 0.0}, "in_equilibrium_with": ["solid MgBr₂ from the Materials Project"]}, "unpaired_electrons": {"+1": 0, "0": 1, "-1": 0}, "capture_of_a_carrier": {"charge_before": -1, "captures": "hole", "zero_phonon_line_eV": 0.94, "relaxation_energy_eV": 0.3, "mean_phonon_energy_meV": 18, "huang_rhys_factor": 16.4, "classical_barrier_to_nonradiative_capture_eV": 0.34, "emission_peak_if_radiative_eV": 0.64, "emission_width_at_300_K_eV": 0.3}}, "ground_state": {"method": "r²SCAN+rVV10", "program": "our DFT code", "energy_above_hull_meV_per_atom": 0, "magnetic_order": "none"}, "notes_on_the_results": {"notes": ["Aligned by the mean electrostatic potential, HSE06's valence-band top lies 0.27 eV below r²SCAN+rVV10's, and its conduction-band bottom 0.22 eV above r²SCAN+rVV10's, whose gap is 1.34 eV with the supercell's settings. These values leave out spin–orbit coupling, which narrows the ground state's gap by 0.07 eV. Unless it is said below, a deep level stays put while those edges move, so its depth changes by that edge's shift.", "At a charge of +1, it has 1 Te at 2.77 Å and 3 Mg at 3.03 to 3.06 Å, where Te had 1 Te at 2.76 Å and 3 Mg at 2.95 Å. At a charge of 0, with one unpaired electron and 66% of the atoms' spin on one Te, it has 3 Mg at 2.83 Å and 1 Te at 3.26 Å, where Te had 1 Te at 2.76 Å and 3 Mg at 2.95 Å. At a charge of −1, it has 3 Mg at 2.76 Å, where Te had 1 Te at 2.76 Å and 3 Mg at 2.95 Å (of which 1 Te is now 3.50 Å away), and lies 0.5 Å off the site.", "At a charge of −1 the defect can capture a hole from the valence-band top, which frees 0.94 eV. The atoms then move, by 4.0 amu^½ Å in mass-weighted distance, and give 0.30 eV to phonons, so the emission peaks at 0.64 eV. Of that relaxation, 0.05 eV is the correction for the cell's size, mostly for the ions' polarisation beyond it. The motion and its forces are only those within the cell. By the forces that set off that motion, the phonons' mean energy is 18 meV, and so the Huang–Rhys factor is 16. That makes the band 0.18 eV wide at half its height in the cold, and 0.30 eV at 300 K. The two states' parabolas cross 0.34 eV up, which is the classical barrier to capture without light. Any error in HSE06's gap passes into these energies. Stiff modes rule the phonons' mean energy, so the Huang–Rhys factor is a lower bound. In our tests in GaN, this method's emission peaks were 0.15 to 0.9 eV too low.", "The level (+1/0) lies inside r²SCAN's own valence band, and would leave the gap if it moved with that edge to HSE06's. Only the nearest neighbours are listed, so longer bonds may be left out."]}, "run_times": {"this_property": ["Our DFT code, r²SCAN single point, 2 runs (12 atoms): 5 s (32 k-points) and 13 s (108 k-points) on 4 vCPUs.", "Our DFT code, r²SCAN single point with band energies, 3 runs (12 atoms): from 7 s (32 k-points, bands at 9 k-points) to 11 s (32 k-points, bands at 33 k-points) on 4 vCPUs, summing to 26 s.", "Our DFT code, HSE06 single point with band energies (12 atoms, 54 k-points, bands at 1 k-point): 61 s on 16 vCPUs (AMD EPYC).", "Our DFT code, r²SCAN DFPT Γ-point phonons, permittivity and Born charges with their ground state (12 atoms, 5×5×5 k-mesh, further k-points of its own for the field's response): 54 s on 16 vCPUs (AMD EPYC).", "pydefect, finite-size charge corrections, 9 runs: 2 to 3 s each on 4 vCPUs (AMD EPYC), summing to 26 s.", "Its runs, timed or not, include those on the perfect crystal, and any on an element, but not those behind its hull of competing phases."]}}